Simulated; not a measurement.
{"material": "amorphous Ge₃₆As₁₈Te₄₆", "family": "selector and phase-change alloys", "design": {"base": "Te", "second": "Ge", "second_percent": 36, "third": "As", "third_percent": 18, "fourth": null, "fourth_percent": 0}, "nominal_atomic_percent": {"As": 18.0, "Ge": 36.0, "Te": 46.0}, "method": "A learned potential (a NEP) cooled 6 melts of about 100 atoms (starting temperature 1200 K) at 0.7 K/ps, under 0.3 GPa, and another, PET-MAD, annealed them. r²SCAN+rVV10 then relaxed each glass's atoms and volume at 0 K. The melts were cooled under a load, which was chosen to bring six trial glasses near their measured densities. So fast a quench leaves more disorder than a real glass has, and the composition may really crystallise or unmix. The cells were relaxed in r²SCAN+rVV10 at one k-point, without spin, first by VASP and then more tightly by our DFT code, which moved a cell's atoms by up to 0.99 Å. The density, the neighbours, the spectrum and HSE06's levels are our DFT code's, of the cells as it left them. The moduli, the formation energy and any dielectric constant are VASP's, of the cells as VASP had left them. A cell counts as relaxed if no force is over 0.15 eV/Å. A learned potential proposes how the ions follow a strain or a field, and directions in which it slides are pinned. That can leave one cell's modulus a fifth too high. The moduli are Voigt's averages, an upper bound. Neighbours are counted within 0.4 Å of the sum of their covalent radii but not across four-membered rings, and their means are over the atoms. The mean bond length averages each kind of bond's median. The formation energy is from the elements' crystals and molecules, whose runs had their own cutoff and k-meshes, with no correction. The electrons' responses are plain r²SCAN's. The spectrum is our DFT code's, of independent electrons on a 2×2×2 mesh, with the empty bands raised by HSE06's shift. Tauc's line is fitted where α is 100,000 to 400,000 per cm. The index is at 1550 nm, from that spectrum alone. The index leaves out the defects' absorption, below the Tauc gap or under 0.25 eV in r²SCAN. A nearly gapless cell's index can be a fifth from the others'. In plain r²SCAN the mean gap of the cells is 0.50 eV at Γ, but 0.28 eV on the spectrum's mesh, so a gap at Γ can overstate a cell's band gap.", "check_against_measurements": {"summary": "Against measurements on chalcogenide films and glasses, this method's mean error, and its root-mean-square error in a change, were: density 3% low and 4% (32 cases, and 1 with no value); Young's modulus 14% low and 20% (32 cases); index 7% high and 11% (18 cases); dielectric constant κ 4% high and 24% (8 cases, and 2 with no value); Tauc gap 22% low and 29% (27 cases). Over amorphous materials of all sorts, they were 1% high and 2% for 50 bond lengths, and 1% high and 13% for 53 coordination numbers. Between like materials the Tauc gap did no better than predicting no change. There were too few cases to judge dielectric constant κ. No formation energy or thermal conductivity was compared. The check didn't have our DFT code's relaxation, spectra and levels, so the errors with those are untested.", "properties": {"density": {"bar": "met", "least_change_taken_as_resolved": "10%"}, "Young's modulus": {"bar": "missed, with an error in a change of 20%, against a bar of 13% and 44% for predicting no change", "least_change_taken_as_resolved": "22%"}, "refractive index": {"bar": "missed, with an error in a change of 11%, against a bar of 3.5% and 22% for predicting no change", "least_change_taken_as_resolved": "13%"}, "mean bond length": {"bar": "missed, with an error in a change of 2.7% among films, against a bar of 2% and 22% for predicting no change", "least_change_taken_as_resolved": "4%"}, "mean coordination number": {"bar": "missed, with an error in a change of 13% (15% among films), against a bar of 10% and 69% for predicting no change", "least_change_taken_as_resolved": "17%"}}, "failed": {"Tauc gap, between like materials": "an error in a change of 29%, against a bar of 9% and 24% for predicting no change"}}, "density_g_per_cm3": {"mean": 5.315, "standard_error": 0.042, "cells": 6}, "youngs_modulus_gpa": null, "refractive_index": {"mean": 4.422, "standard_error": 0.096, "cells": 6}, "static_dielectric_constant": {"mean": 22.318, "standard_error": 2.739, "cells": 2}, "tauc_gap_ev": {"mean": 0.513, "standard_error": 0.039, "cells": 6}, "mean_coordination": {"mean": 2.923, "standard_error": 0.016, "cells": 6}, "mean_bond_length_angstrom": {"mean": 2.621, "standard_error": 0.007, "cells": 6}, "formation_energy_ev_per_atom": {"mean": 0.07, "standard_error": 0.003, "cells": 6}, "reuss_lower_bound_on_youngs_modulus_gpa": null, "neighbours": {"As": {"As": {"number": 1.056, "median_distance_angstrom": 2.483}, "Ge": {"number": 1.296, "median_distance_angstrom": 2.487}, "Te": {"number": 0.704, "median_distance_angstrom": 2.641}}, "Ge": {"As": {"number": 0.648, "median_distance_angstrom": 2.487}, "Ge": {"number": 0.519, "median_distance_angstrom": 2.524}, "Te": {"number": 2.468, "median_distance_angstrom": 2.672}}, "Te": {"As": {"number": 0.275, "median_distance_angstrom": 2.641}, "Ge": {"number": 1.931, "median_distance_angstrom": 2.672}, "Te": {"number": 0.109, "median_distance_angstrom": 2.838}}}, "spectrum": {"note": "Near and below the gap it includes the defect states that so fast a quench leaves. There one cell's transition can dominate, and so coarse a mesh can exaggerate it. Points that those lowest transitions dominate are left out.", "photon_energy_ev": [1.0, 1.5, 2.0, 2.5, 3.0, 3.5], "epsilon_2": [6.384, 10.593, 13.021, 13.973, 14.434, 14.605]}, "each_cells_hse06_gap_between_levels_at_gamma_ev": [0.746, 0.892, 0.883, 0.798, 0.628, 0.421], "hse06_shift_of_the_spectrum_ev": 0.287, "each_cells_refractive_index": [4.632, 4.072, 4.215, 4.658, 4.408, 4.572], "notes_on_the_results": {"why_null": "Values of youngs_modulus_gpa and reuss_lower_bound_on_youngs_modulus_gpa that aren't known to be sound are left out.", "remarks": ["Cell 1 gave no response to a field. As VASP had left it, its gap in r²SCAN is under 0.25 eV on the spectrum's finer mesh, which is too narrow for a finite field, and its response is left out.", "Cell 3 gave no response to a field. As VASP had left it, its gap in r²SCAN is under 0.25 eV on the spectrum's finer mesh, which is too narrow for a finite field, and its response is left out.", "HSE06's highest filled and lowest empty levels at Γ may be a defect's.", "HSE06's shift is how much further apart it puts the six levels on each side of the gap, on average, than r²SCAN does.", "Tauc's line is fitted to the cells' mean r²SCAN spectrum of independent electrons, raised by HSE06's shift, where α is 100,000 to 400,000 cm⁻¹.", "The cells that have a spectrum have a mean density of 5.315 g/cm³.", "These cells' mean spectrum absorbs at the index's wavelength (α is about 40,000 cm⁻¹), so that figure is the real part."]}, "run_times": ["melt and quench on a learned NEP in LAMMPS, and an anneal on PET-MAD-S 1.6, 6 runs (100 atoms): 1,015 to 1,423 s each on 4 vCPUs (AMD EPYC).", "r²SCAN+rVV10 relaxation in our DFT code, 6 runs (100 atoms): 112 to 391 s each on 8 vCPUs (Intel Xeon).", "r²SCAN optical spectrum and HSE06 levels in our DFT code, 6 runs (100 atoms): 126 to 176 s each on 16 vCPUs (AMD EPYC, Intel Xeon)."]}